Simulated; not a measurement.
{"material": "amorphous SiO₂/largely crystalline HfO₂ with an oxide layer of 75% Ho and 25% U", "family": "dipole layers between amorphous silica and largely crystalline hafnia", "design": {"dopant": "U", "codopant": "Ho", "share": 75}, "added_cations_1e14_per_cm2": {"Ho": 5.44, "U": 1.81}, "method": "Learned potentials made this structure. NEP89 quenched the two films, and PET-MAD relaxed them, and then, with every mass set to 25 u, melted the middle of the stack at 5000 K, held it at 3200 K for 4.5 ps, cooled it to 1400 K in 9 ps and then to 100 K, and relaxed it. r²SCAN in our DFT code at 500 eV (PAW, Γ point, dipole correction) then relaxed it for up to 12 steps, towards 0.12 eV/Å. Atoms tagged 0 stayed where the potentials put them, and those tagged 2 moved as one body. The undoped stacks' and crystalline oxides' values were calculated beforehand in our DFT code, with the same PAW files. A threshold shift is the vacuum step of a blank, which is the same stack with a layer of HfO₂, less this stack's. The learned potential is poor for open 4f shells, so it melted Y in place of Ho, and only the DFT relaxation tells the two apart. There Ho is trivalent, with its 4f electrons held in the core, so their levels are left out of the gap.", "check_against_measurements": "This method missed its check: for six elements, differences between mean shifts were 0.32 V off, where 0.25 was allowed and predicting no change gives 0.44. That supports a large change's direction, and not its size. The other quantities are unchecked. No measured shift was compared for Ho. No measured shift was compared for U.", "limits": "There is no silicon channel, gate metal or fixed charge, and the layer was put at the interface by hand. The potentials have no explicit long-range electrostatics. PET-MAD's energies favour large dipoles more than r²SCAN's do, so it probably exaggerates differences between layers. The slab's free faces can set its gap. The melt's height is fixed by an assumed volume for each oxide, which the added thickness mostly repeats.", "note": "This is one small glass. Its step scatters from glass to glass by 0.6 to 1.2 V, depending on the layer, so only the mean of many is a prediction. A state's shares are as our DFT code divides it among the atoms, and another division would give other shares.", "caution": "Some of these results are doubtful; see the notes after them.", "zero_of_the_shifts": "The blank only adds HfO₂ to HfO₂, which should shift nothing, yet its vacuum step lies 0.26 ± 0.05 V from that of the stack with no layer, for an unknown cause. So the zero of these shifts is unsure by about that much, and those from the blank were mostly more negative than the measured ones. This layer's mean shift is negative from the blank and positive from the stack with no layer, so the calculation doesn't show which way it moves a threshold.", "threshold_shift_of_all_cells_V": {"mean": -0.225, "standard_error": 0.073, "cells": 126, "mean_from_the_stack_with_no_layer": 0.042}, "r2SCAN": {"vacuum_step_hafnia_less_silica_eV": -0.237, "slab_gap_eV": 1.463, "highest_filled_state_shares": {"O": 0.95, "Si": 0.0, "Hf": 0.05, "U": 0.0, "Ho": 0.0}, "lowest_empty_state_shares": {"O": 0.12, "Si": 0.0, "Hf": 0.0, "U": 0.88, "Ho": 0.0}, "threshold_shift_V": -1.191, "largest_force_left_eV_per_angstrom": 0.077, "dopants": {"Ho": {"effective_coordination_number": 5.81, "oxygen_bond_angstrom": 2.253, "share_of_its_oxygens_on_Si": 0.34, "share_of_its_oxygens_on_Hf": 0.59}, "U": {"effective_coordination_number": 4.23, "oxygen_bond_angstrom": 1.993, "share_of_its_oxygens_on_Si": 0.27, "share_of_its_oxygens_on_Hf": 0.45}}, "Si_O_Si_bridges": 44, "oxygens_on_one_Si": 9, "O_O_bonds": 0}, "structure_from_the_learned_potentials": {"cell_angstrom": [10.5, 10.5, 29.0], "elements": "O Si Si Si O O O Si O O O Si Si O Si O Si Si Si O Si O O Si O O O Si Si O O O O O Si O O Si O O Si O O O O Si O O Si O O O O Si O Si O O O Si Si O O Si O O O O O O O O O O O O O O O Hf O O O Hf O O O Hf O O Hf O Hf O O O O Hf O O O Hf O O Hf O O Hf Hf Hf O O O Hf O Hf O O O O O Hf Hf Hf Hf O O O Hf Hf O O Hf O O O Hf Hf Hf O Hf O O O O O O O U O Ho O Ho Ho O O O O Ho O O O O Ho U O Ho", "tags": "00111100000110111001000110100110001110100111110011010100111110001101111012212111111212121221211121122221122121122121221212122111122212221121222111111111111111111111111", "positions_angstrom": [[3.377, 3.662, 5.69], [4.443, 4.417, 6.674], [7.258, 6.67, 8.806], [5.384, 2.869, 13.87], [9.43, 6.151, 10.977], [9.787, 6.492, 13.683], [4.053, 10.207, 8.139], [3.452, 9.07, 7.136], [10.32, 10.194, 5.504], [0.429, 7.787, 6.787], [9.6, 4.135, 7.002], [3.831, 0.567, 12.326], [4.83, 0.331, 9.469], [0.727, 4.237, 5.047], [5.932, 5.971, 13.548], [4.626, 1.932, 9.519], [9.642, 8.048, 13.403], [1.226, 7.245, 8.136], [0.24, 4.218, 8.12], [3.648, 9.697, 18.41], [5.361, 7.169, 6.619], [0.87, 9.965, 7.959], [9.397, 2.346, 5.013], [9.668, 7.664, 10.381], [0.788, 1.137, 9.842], [4.699, 8.564, 6.232], [8.216, 2.052, 10.19], [9.644, 3.925, 5.415], [10.428, 0.563, 8.634], [2.106, 5.179, 12.137], [9.104, 10.38, 9.333], [4.219, 6.012, 6.552], [7.773, 5.666, 7.646], [6.551, 6.678, 5.627], [1.46, 2.09, 10.928], [7.018, 2.274, 14.003], [10.005, 3.831, 9.48], [0.819, 9.331, 6.459], [4.947, 1.66, 12.758], [2.749, 7.837, 7.974], [1.814, 3.294, 5.893], [8.347, 7.763, 9.375], [2.31, 1.344, 12.085], [3.397, 10.082, 13.504], [7.196, 6.335, 12.561], [3.639, 4.806, 12.302], [6.019, 4.172, 6.282], [0.948, 5.666, 8.232], [7.833, 0.439, 10.238], [6.445, 0.097, 9.428], [9.992, 1.498, 7.381], [9.77, 8.486, 11.796], [1.41, 1.772, 5.483], [3.895, 3.351, 9.664], [2.364, 9.515, 6.008], [7.235, 5.285, 6.137], [4.515, 6.112, 12.743], [2.326, 3.126, 10.064], [0.526, 7.799, 9.524], [9.268, 3.111, 10.715], [7.936, 5.588, 11.364], [4.112, 3.984, 8.199], [5.928, 7.349, 8.146], [10.37, 1.303, 5.799], [6.978, 5.668, 10.065], [0.12, 2.777, 11.643], [1.483, 3.366, 7.491], [7.707, 0.054, 11.783], [4.2, 10.339, 10.902], [8.471, 4.083, 11.759], [4.389, 4.236, 10.933], [8.346, 4.826, 5.02], [1.632, 3.955, 20.243], [3.407, 5.374, 22.169], [10.406, 0.124, 22.166], [0.314, 6.88, 18.171], [6.906, 7.902, 21.979], [8.882, 1.539, 15.887], [1.996, 9.115, 16.262], [3.422, 8.301, 19.859], [5.172, 6.734, 20.188], [1.66, 1.459, 20.175], [8.862, 1.467, 20.248], [10.407, 3.9, 23.555], [1.529, 9.218, 19.711], [8.655, 2.607, 23.926], [9.925, 0.763, 13.444], [1.656, 1.237, 22.449], [6.963, 9.58, 18.17], [5.156, 7.859, 23.935], [3.407, 3.899, 23.552], [3.236, 6.963, 18.291], [5.158, 1.236, 22.449], [0.86, 3.646, 14.726], [1.626, 6.745, 20.395], [6.7, 10.382, 15.08], [3.405, 2.648, 21.966], [10.433, 2.871, 16.336], [4.978, 1.522, 20.335], [1.66, 5.047, 23.986], [3.406, 0.121, 22.163], [8.656, 6.492, 22.466], [1.656, 2.606, 23.92], [8.84, 7.073, 16.519], [1.687, 5.349, 18.839], [8.657, 10.303, 23.983], [10.407, 5.376, 22.174], [6.966, 8.181, 19.79], [10.406, 9.156, 23.562], [0.133, 7.979, 16.41], [4.233, 5.493, 16.471], [5.156, 2.606, 23.921], [10.399, 2.652, 21.968], [8.52, 5.624, 18.031], [5.157, 5.046, 23.985], [10.422, 8.071, 19.866], [10.398, 7.903, 21.98], [8.654, 7.86, 23.941], [6.944, 1.518, 18.052], [6.905, 2.65, 21.967], [9.902, 4.516, 19.079], [8.656, 1.24, 22.452], [8.628, 0.397, 18.537], [5.159, 6.488, 22.463], [6.908, 3.899, 23.554], [8.777, 9.318, 19.912], [10.074, 9.533, 17.543], [3.656, 1.737, 18.106], [5.267, 0.385, 18.735], [3.407, 9.155, 23.558], [6.908, 5.375, 22.171], [1.658, 10.302, 23.98], [10.446, 2.777, 19.902], [5.155, 10.302, 23.981], [1.654, 7.86, 23.933], [8.658, 5.048, 23.987], [5.145, 5.685, 18.359], [3.318, 2.682, 19.875], [6.907, 9.154, 23.561], [6.751, 4.508, 18.02], [1.657, 6.489, 22.463], [6.907, 0.122, 22.166], [3.404, 7.9, 21.978], [8.602, 6.737, 20.049], [5.879, 6.959, 14.791], [1.785, 6.58, 15.728], [6.752, 7.028, 18.079], [3.794, 3.7, 13.537], [8.11, 0.48, 13.963], [1.619, 1.479, 15.987], [1.479, 0.084, 14.327], [8.932, 4.209, 16.56], [1.793, 0.272, 17.982], [7.031, 8.308, 16.033], [8.336, 8.725, 14.109], [4.812, 8.606, 16.426], [5.29, 9.32, 20.161], [3.731, 4.463, 19.038], [3.0, 3.458, 15.813], [4.991, 2.587, 15.458], [1.467, 3.977, 17.345], [0.312, 8.715, 14.366], [6.126, 4.407, 13.901], [7.078, 2.883, 16.376], [3.429, 7.476, 16.017], [10.33, 1.707, 18.143], [0.265, 4.76, 13.037]]}, "structure_after_r2SCAN": {"cell_angstrom": [10.5, 10.5, 29.0], "elements": "O Si Si Si O O O Si O O O Si Si O Si O Si Si Si O Si O O Si O O O Si Si O O O O O Si O O Si O O Si O O O O Si O O Si O O O O Si O Si O O O Si Si O O Si O O O O O O O O O O O O O O O Hf O O O Hf O O O Hf O O Hf O Hf O O O O Hf O O O Hf O O Hf O O Hf Hf Hf O O O Hf O Hf O O O O O Hf Hf Hf Hf O O O Hf Hf O O Hf O O O Hf Hf Hf O Hf O O O O O O O U O Ho O Ho Ho O O O O Ho O O O O Ho U O Ho", "tags": "00111100000110111001000110100110001110100111110011010100111110001101111012212111111212121221211121122221122121122121221212122111122212221121222111111111111111111111111", "positions_angstrom": [[3.377, 3.662, 5.69], [4.443, 4.417, 6.674], [7.248, 6.662, 8.793], [5.472, 2.86, 13.658], [9.467, 6.143, 10.841], [9.81, 6.482, 13.521], [4.053, 10.207, 8.139], [3.452, 9.07, 7.136], [10.32, 10.194, 5.504], [0.429, 7.787, 6.787], [9.6, 4.135, 7.002], [3.913, 0.497, 12.239], [4.875, 0.331, 9.417], [0.727, 4.237, 5.047], [6.003, 5.973, 13.413], [4.674, 1.927, 9.499], [9.69, 8.036, 13.245], [1.226, 7.245, 8.136], [0.24, 4.218, 8.12], [3.738, 9.756, 18.094], [5.361, 7.169, 6.619], [0.87, 9.965, 7.959], [9.397, 2.346, 5.013], [9.651, 7.671, 10.286], [0.794, 1.129, 9.836], [4.699, 8.564, 6.232], [8.256, 2.026, 10.231], [9.644, 3.925, 5.415], [10.428, 0.563, 8.634], [2.17, 5.221, 12.027], [9.113, 10.365, 9.306], [4.219, 6.012, 6.552], [7.773, 5.666, 7.646], [6.551, 6.678, 5.627], [1.5, 2.053, 10.923], [7.114, 2.252, 13.71], [10.018, 3.794, 9.467], [0.819, 9.331, 6.459], [4.99, 1.645, 12.584], [2.749, 7.837, 7.974], [1.814, 3.294, 5.893], [8.328, 7.779, 9.305], [2.353, 1.238, 12.034], [3.524, 9.995, 13.412], [7.251, 6.405, 12.446], [3.692, 4.829, 12.225], [6.019, 4.172, 6.282], [0.948, 5.666, 8.232], [7.834, 0.425, 10.181], [6.484, 0.123, 9.309], [9.992, 1.498, 7.381], [9.722, 8.511, 11.668], [1.41, 1.772, 5.483], [3.938, 3.34, 9.655], [2.364, 9.515, 6.008], [7.235, 5.285, 6.137], [4.543, 6.148, 12.693], [2.383, 3.085, 10.082], [0.534, 7.829, 9.492], [9.315, 3.091, 10.723], [7.997, 5.586, 11.302], [4.112, 3.984, 8.199], [5.928, 7.349, 8.146], [10.37, 1.303, 5.799], [6.998, 5.639, 10.032], [0.184, 2.782, 11.63], [1.483, 3.366, 7.491], [7.643, -0.023, 11.694], [4.268, 10.273, 10.821], [8.542, 4.104, 11.74], [4.46, 4.269, 10.868], [8.346, 4.826, 5.02], [1.748, 3.975, 19.914], [3.528, 5.381, 21.794], [10.526, 0.13, 21.791], [0.448, 6.851, 17.838], [7.026, 7.909, 21.603], [8.966, 1.512, 15.646], [2.118, 9.054, 15.985], [3.531, 8.325, 19.503], [5.263, 6.752, 19.825], [1.788, 1.465, 19.788], [8.98, 1.482, 19.889], [10.527, 3.907, 23.179], [1.628, 9.226, 19.365], [8.775, 2.614, 23.551], [10.005, 0.682, 13.241], [1.777, 1.244, 22.073], [7.074, 9.584, 17.824], [5.276, 7.866, 23.559], [3.528, 3.906, 23.176], [3.358, 6.994, 17.902], [5.278, 1.243, 22.073], [1.025, 3.618, 14.503], [1.766, 6.765, 20.022], [6.774, 10.412, 14.945], [3.525, 2.655, 21.59], [10.539, 2.868, 16.069], [5.076, 1.538, 19.942], [1.781, 5.054, 23.61], [3.527, 0.128, 21.788], [8.777, 6.499, 22.09], [1.776, 2.613, 23.544], [8.932, 7.07, 16.254], [1.835, 5.36, 18.51], [8.777, 10.31, 23.607], [10.528, 5.383, 21.798], [7.077, 8.202, 19.46], [10.526, 9.163, 23.186], [0.245, 7.943, 16.122], [4.273, 5.459, 16.135], [5.277, 2.612, 23.545], [10.519, 2.659, 21.592], [8.61, 5.618, 17.716], [5.277, 5.053, 23.609], [10.528, 8.082, 19.513], [10.518, 7.91, 21.604], [8.774, 7.867, 23.565], [7.064, 1.532, 17.738], [7.026, 2.657, 21.591], [9.966, 4.494, 18.744], [8.776, 1.246, 22.076], [8.748, 0.411, 18.199], [5.279, 6.495, 22.087], [7.028, 3.906, 23.178], [8.883, 9.327, 19.568], [10.2, 9.516, 17.224], [3.733, 1.801, 17.69], [5.371, 0.399, 18.368], [3.527, 9.162, 23.182], [7.029, 5.382, 21.795], [1.778, 10.309, 23.604], [10.571, 2.787, 19.553], [5.276, 10.308, 23.605], [1.774, 7.867, 23.557], [8.779, 5.055, 23.611], [5.248, 5.706, 18.013], [3.419, 2.696, 19.509], [7.027, 9.161, 23.185], [6.841, 4.511, 17.674], [1.777, 6.496, 22.087], [7.028, 0.128, 21.791], [3.525, 7.906, 21.602], [8.725, 6.746, 19.682], [5.987, 6.93, 14.672], [1.872, 6.541, 15.363], [6.852, 7.03, 17.765], [3.867, 3.683, 13.404], [8.183, 0.463, 13.803], [1.702, 1.426, 15.704], [1.561, 0.026, 14.104], [9.036, 4.205, 16.216], [1.885, 0.263, 17.688], [7.124, 8.316, 15.862], [8.437, 8.741, 14.019], [4.876, 8.531, 16.2], [5.409, 9.343, 19.795], [3.851, 4.48, 18.688], [3.121, 3.286, 15.667], [5.148, 2.567, 15.247], [1.558, 3.908, 17.103], [0.434, 8.67, 14.096], [6.222, 4.392, 13.653], [7.189, 2.896, 16.119], [3.533, 7.419, 15.642], [10.45, 1.679, 17.817], [0.359, 4.782, 12.926]]}, "notes_on_the_results": {"known_limit": "Where our DFT code holds a lanthanide's 4f shell in the core, it uses pslibrary's PAW files with an added f projector. That projector was set by agreement with VASP, so a repeat in VASP isn't wholly independent. "}, "run_times": ["melt and quench of 2 cells with the learned potential PET-MAD, 64 runs (167 atoms): 2,405 to 5,706 s each on 4 vCPUs (AMD EPYC, Intel Xeon).", "r²SCAN relaxation in our DFT code, 128 runs (167 atoms): 357 to 2,439 s each on 16 vCPUs (AMD EPYC, Intel Xeon).", "HSE06 single point in our DFT code, 4 runs (167 atoms): 671 to 1,507 s each on 16 vCPUs (AMD EPYC, Intel Xeon)."]}